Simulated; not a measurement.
{"formula": "YAgS2", "space_group": "P3m1", "property": "lattice thermal conductivity", "of": {"temperature_K": 300}, "method": {"name": "the phonons' Boltzmann equation with three-phonon, four-phonon and isotope scattering, and wave-like tunnelling between branches, on forces from r²SCAN", "program": "The DFT code, phono3py 4.13 and FourPhonon 1.3, with our own scripts for the force constants", "known_error": "In our tests near 300 K, some in PBEsol, crystals that were too anharmonic for this method or had imaginary modes came out at 0.3 to 4 times the measured value."}, "notes": ["The crystal is taken as perfectly ordered, and any mixing of its elements on one kind of site, as in a solid solution, would usually lower the conductivity, and greatly if their masses differ widely.", "An element's sites are numbered in the order in which the structure lists them.", "Wavevectors q are in the reciprocal axes of the conventional cell.", "The remaining notes are on the crystal's structure and ground state.", "r²SCAN puts Cu's and Ag's filled d levels too high, so such a compound's gap is typically 0.6 to 1.1 eV too narrow, and can close."], "caution": "Some of these results are doubtful; see the notes after them.", "structure": {"cell": {"a": 4.033, "c": 6.634}, "sites": [["Ag", "1a", 0, 0, 0], ["Y", "1b", "1/3", "2/3", 0.4217], ["S", "1a", 0, 0, 0.6283], ["S", "1c", "2/3", "1/3", 0.1869]], "relaxed_in": "r²SCAN", "starting_structure": "a calculated one from the Open Quantum Materials Database"}, "values": {"conductivity_W_per_m_K": null}, "ground_state": {"method": "r²SCAN", "program": "dft", "energy_above_hull_meV_per_atom": 8, "magnetic_order": "none"}, "notes_on_the_results": {"notes": ["The conductivity isn't settled, since at 300 K the calculated widths of its phonons are on average 13.0% of their frequencies, and we trust this perturbation theory only up to 8%. The fitted force constants give no imaginary phonon.", "The solution itself came to 0.73 W/(m K), as a mean over directions. That and the figures below may be far off, and count as no values. In our tests, crystals that were too anharmonic mostly came out at 0.4 to 0.9 times their measured conductivities, but CuI at 4 times. The force constants were fitted to the forces in 150 randomly displaced supercells, with Born charges found by perturbation theory with r²SCAN.", "By direction, the solution came to 0.89 W/(m K) in the plane of a and b, and 0.40 along c.", "The heat capacity is 1.66 MJ/(m³ K). In displacements as large as classical thermal motion's, the cubic forces are 23% of the harmonic ones. The strongest bonds set that figure, which says little of a loosely held atom. Over all the modes, most of which carry little heat, the phonons' widths are on average 13.0% of their frequencies. Four-phonon collisions make 26% of the scattering of those that carry the heat.", "Half of the heat is carried by phonons below 85 cm⁻¹, and nine tenths below 172, in a spectrum that reaches 342. Half is carried by free paths of over 2.4 nm, in modes that hold 3.2% of the heat capacity. Half is carried by phonons that are faster than 2.1 km/s, and half by those that live longer than 1.1 ps. These medians follow whichever modes still carry the heat, so more scattering can raise them. Those figures are of the mean over directions. In the worst one, half of the heat is carried by modes that hold 0.14% of the heat capacity, and the carriers' velocities have a median component that way of 1.9 km/s, and their lifetimes a median of 3.4 ps. In the best, those are 2.2%, 1.7 km/s and 1.1 ps.", "By frequency, in steps of 25 cm⁻¹ from zero, the shares of the heat are 30, 10, 6, 10, 12, 13, 9, 0, 2 and 3%, with 4% above 250. By branch, counted from the lowest at each wavevector, the first 6 carry 17, 14, 15, 6, 24 and 16%, and the other 6 together 9%.", "These are the 8 modes with the largest shares of the heat on this mesh of 3,971 wavevectors, each with its number of equivalent wavevectors, its frequency, speed and lifetime, and their joint share: branch 3 at q = (1/19, 0, 0), ×6, 23 cm⁻¹, 4.2 km/s, 10 ps, 4.0%; branch 1 at q = (1/19, 0, 0), ×6, 6 cm⁻¹, 1.4 km/s, 80 ps, 3.6%; branch 2 at q = (1/19, 0, 0), ×6, 13 cm⁻¹, 2.4 km/s, 21 ps, 2.6%; branch 3 at q = (0, 0, 1/11), ×2, 21 cm⁻¹, 4.5 km/s, 15 ps, 2.1%; branch 1 at q = (1/19, 0, 1/11), ×6, 14 cm⁻¹, 2.3 km/s, 15 ps, 1.5%; branch 1 at q = (1/19, 1/19, 1/11), ×12, 18 cm⁻¹, 2.3 km/s, 8.5 ps, 1.4%; branch 2 at q = (1/19, 0, 1/11), ×6, 16 cm⁻¹, 2.5 km/s, 11 ps, 1.3%; branch 3 at q = (0, 1/19, 1/11), ×6, 27 cm⁻¹, 3.6 km/s, 4.8 ps, 1.2%. The modes nearest Γ also stand for the longer waves that the mesh misses, so their shares, and those of the lowest frequencies, depend on the mesh. The four-phonon rates are sampled at random, so the lifetime and share of a mode that is scattered mostly that way can be far off.", "It would be 32% higher without four-phonon scattering, the same with one isotope of each element, and the same by relaxation times, which treat every collision as resisting the flow. Tunnelling between modes gives 23% of it, or 0.17 W/(m K), which is left out of the shares of the heat above. Our own correction for the longest sound waves, which phono3py's mesh samples poorly, gives 6% of the conductivity. In grains of 100 nm, whose walls scatter every phonon, it is 0.67 W/(m K), or 92% as much. That includes 0.17 W/(m K) of tunnelling, which was calculated again with the walls' scattering added to the modes' widths. Of the heat in those grains, tunnelling aside, half is carried below 95 cm⁻¹ and nine tenths below 203, and the lowest three branches carry 39%. With tunnelling, the conductivity within such a grain is 0.83 W/(m K) along a, 0.83 along b and 0.36 along c. Tunnelling isn't calculated again for the mean values without four-phonon scattering and with one isotope of each element, but is held at 0.17 W/(m K).", "By the fitted force constants, the lowest optical mode at Γ is 53 cm⁻¹, moving the atoms mostly perpendicular to c, with 57% of its kinetic energy on Ag, 30% on Y and 13% on S (11% on S1); and the lowest mode of the waves that double the cell, at A, is 15 cm⁻¹, moving the atoms mostly perpendicular to c, with 60% of its kinetic energy on Ag, 23% on Y and 17% on S. Under 40 cm⁻¹ the fit can be off by tens of cm⁻¹, and can hide a weak instability. A mode can be low because its atoms are heavy, so these shares needn't show which atom is held most loosely.", "At 300 K its phonons are strongly damped. Heat then also shifts their frequencies, which is left out, and can change the value by a third or more.", "A separate calculation of its harmonic spectrum, by frozen waves, found no imaginary mode at its own wavevectors.", "The remaining notes are on the crystal's structure and ground state.", "The crystal lies 8 meV per atom above another structure of this formula, one built by analogy with a form of YCuS₂, in space group Pnma."]}, "run_times": {"this_property": ["Drawing of randomly displaced supercells: 1 s on 4 vCPUs (AMD EPYC).", "r²SCAN single point, 24 runs: from 7 s (32 atoms, 12 k-points) to 19 s (32 atoms, 36 k-points) on 16 vCPUs, summing to 4.4 min.", "r²SCAN single point, 130 runs: from 9 s (16 atoms, 18 k-points) to 24 s (28 atoms, 12 k-points) on 4 vCPUs (AMD EPYC), summing to 33 min.", "r²SCAN DFPT permittivity and Born charges with their ground state (4 atoms, 196 k-points, further k-points of its own for the field's response): 28 s on 4 vCPUs (AMD EPYC).", "phono3py and FourPhonon, phonon Boltzmann transport with three-phonon scattering and randomly sampled four-phonon processes, after a fit of force constants to given forces (4 atoms, 3,971 three-phonon q-points): 4.5 min on 16 vCPUs (AMD EPYC).", "Together these used 4.6 vCPU-hours."]}}